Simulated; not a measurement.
{"formula": "Cu2FeInSe4", "space_group": "I-42m", "property": "relaxed structure and formation energy", "method": {"name": "r²SCAN", "program": "dft", "known_error": "On compounds other than oxides and halides in our tests, it missed measured formation enthalpies by 0.06 eV per atom and volumes by 1.6% on average. Its competing phases and elements may have used any of our builds. Put on one zero, their energies agreed within 0.13 meV per atom in nine of ten, but about one magnetic run in fifty ended in another state."}, "notes": ["A learned potential took the relaxation's first steps, and DFT finished it. No distortion of lower symmetry was looked for, except any that an order of spins or orbitals brings, so the crystal may be unstable against one.", "The hull is built from a list of measured and predicted phases of these elements, in the same method. Most of those were relaxed by a learned potential and then loosely by DFT, which in a few left the potential's cell as it was.", "In our tests the cohesive energies of 22 transition metals missed by 0.4 eV per atom on average, and a compound carries its elements' errors in proportion.", "Our list of phases has no other structure of this formula, so none was compared.", "The relaxed crystal is itself among the listed phases, one from the Materials Project.", "A non-collinear magnetic order, of which none was calculated, may be lower.", "Its gap is called direct or indirect in the zone of the magnetic cell, which is twice as large as the crystal's primitive cell and folds its bands.", "r²SCAN can choose the wrong magnetic order, or give one to a crystal that really has none."], "caution": "Some of these results are doubtful; see the notes after them.", "structure": {"cell": {"a": 5.689, "c": 11.306}, "sites": [["Cu", "4d", 0, 0.5, 0.25], ["Fe", "2a", 0, 0, 0], ["In", "2b", 0, 0, 0.5], ["Se", "8i", 0.2344, 0.2344, 0.133]], "relaxed_in": "r²SCAN", "before_relaxation": {"source": "a calculated one from the Materials Project", "space_group": "I-42m", "cell": {"a": 5.723, "c": 11.383}, "sites": [["Cu", "4d", 0, 0.5, 0.25], ["Fe", "2a", 0, 0, 0], ["In", "2b", 0, 0, 0.5], ["Se", "8i", 0.2321, 0.2321, 0.1327]]}}, "values": {"formation_energy_eV_per_atom": -0.442, "energy_above_hull_meV_per_atom": 32, "cohesive_energy_eV_per_atom": 3.56, "band_gap_eV": 0.29, "gap_is_direct": false, "least_direct_gap_eV": 0.34, "density_g_per_cm3": 5.57, "volume_Å3_per_atom": 22.87, "magnetic_order": "antiferromagnetic", "kind_of_order_is_decided_in_this_method": true, "net_moment_μB_per_formula_unit": 0.0, "dimensions_of_bonding": 3, "is_polar": false, "nearest_neighbours_Å": {"Cu–Se": 2.41, "Fe–Se": 2.41, "In–Se": 2.61}, "neighbours": {"Cu": "4 Se at 2.41 Å [CuSe₄ tetrahedron]", "Fe": "4 Se at 2.41 Å [FeSe₄ tetrahedron, angles 103 to 113°]", "In": "4 Se at 2.61 Å [InSe₄ tetrahedron]", "Se": "2 Cu at 2.41 Å, 1 Fe at 2.41 Å and 1 In at 2.61 Å"}, "lowest_mixture_of_other_formulas": [{"formula": "CuFeSe2", "space_group": "P-42m", "share_of_atoms": 0.5, "formation_energy_eV_per_atom": -0.389, "structure_is_from": "our own calculations"}, {"formula": "CuInSe2", "space_group": "I-42d", "share_of_atoms": 0.5, "formation_energy_eV_per_atom": -0.559, "structure_is_from": "the Materials Project"}], "energy_above_that_mixture_meV_per_atom": 32}, "notes_on_the_results": {"notes": ["Through its 4 Se, Cu shares corners with 4 Cu (Cu–Se–Cu 113°), 4 Fe and 4 In. Through its 4 Se, Fe shares corners with 8 Cu and 4 In. Through its 4 Se, In shares corners with 8 Cu and 4 Fe.", "The formation energy is relative to fcc Cu, ferromagnetic bcc Fe, tetragonal In and trigonal Se.", "Calculated moments can open a gap as narrow as this crystal's in one that is really a metal, as r²SCAN's do in TaSe₂, though a real gap may also be wider."]}, "run_times": {"relaxation_and_ground_state": ["The learned potential PET-OMat, first guess at the structure, which DFT may not use (8 atoms): 10 s on 4 vCPUs (AMD EPYC).", "r²SCAN single point, 7 runs: from 15 s (8 atoms, 200 k-points, light settings) to 63 s (16 atoms, 100 k-points, spin-polarised, light settings) on 4 vCPUs (AMD EPYC), summing to 4.4 min.", "r²SCAN single point, 5 runs (16 atoms, spin-polarised): from 30 s (108 k-points, light settings) to 66 s (300 k-points) on 16 vCPUs (AMD EPYC), summing to 4.0 min.", "r²SCAN relaxation, 3 runs (spin-polarised): from 27 s (8 atoms, 200 k-points, 5 steps) to 38 s (16 atoms, 100 k-points, 4 steps) on 16 vCPUs (AMD EPYC), summing to 96 s.", "r²SCAN single point with band energies, 4 runs (16 atoms, 300 k-points, spin-polarised): from 64 s (bands at 10 k-points) to 1.9 min (bands at 141 k-points) on 16 vCPUs (AMD EPYC), summing to 5.8 min.", "Together these used 3.4 vCPU-hours."]}}